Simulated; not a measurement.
{"formula": "SrNiSn3", "space_group": "I4mm", "property": "electron–phonon coupling and superconductivity", "method": {"name": "Harmonic phonons and their coupling to the electrons by linear response in r²SCAN, without spin–orbit coupling, and then the isotropic Eliashberg equations, with an assumed μ* of 0.13, the conventional value (arXiv:cond-mat/9604124), which we take at the phonons' root mean square energy", "program": "dft", "known_error": "In our tests on 39 superconductors it gave 0.3 to 5.5 times the measured transition temperature, and typically 1.3 times, on 20 its λ was typically 1.5 times the value inferred from experiment, and a few metals that hardly superconduct, or don't, got transitions of up to 12 K."}, "notes": ["The mesh of phonons stands for a supercell 13 Å wide. The electrons' smearing of 0.4 eV, with which the phonons were calculated, can hide a weak charge-density wave. For the sums over the Fermi surface, the phonons and their coupling were interpolated onto a much denser mesh.", "A transition temperature of zero means that none was found down to 0.1 K."], "structure": {"cell": {"a": 4.74, "c": 10.919}, "sites": [["Sr", "2a", 0, 0, 0], ["Ni", "2a", 0, 0, 0.3408], ["Sn", "2a", 0, 0, 0.5688], ["Sn", "4b", 0, 0.5, 0.2499]], "relaxed_in": "r²SCAN", "starting_structure": "a measured one from the Crystallography Open Database"}, "values": {"electron_phonon_coupling_lambda": 0.33, "lambda_by_the_element_that_moves": {"Sr": 0.07, "Ni": 0.04, "Sn": 0.21}, "three_lowest_branches_share_of_lambda_percent": 28, "most_strongly_coupled_share_of_the_zone_that_gives_half_of_lambda_percent": 36, "superconducting_temperature_K": 0.0, "superconducting_temperature_at_other_mu_star_K": {"0.10": 0.13, "0.16": 0}, "superconducting_temperature_anisotropic_K": 0.0, "sommerfeld_coefficient_with_phonon_enhancement_mJ_per_K2_per_mol_of_formula_units": 5.6, "states_of_both_spins_at_fermi_level_per_eV_per_atom": 0.35, "plasma_energy_eV": 4.3, "root_mean_square_fermi_speed_1e6_m_per_s": 0.69, "coupling_weighted_logarithmic_mean_phonon_energy_meV": 11, "coupling_weighted_root_mean_square_phonon_energy_meV": 14, "lambda_times_mean_square_phonon_energy_meV2": 61, "phonon_energy_below_which_half_of_lambda_lies_meV": 11, "highest_phonon_energy_meV": 28}, "measured": ["Measured: superconducting temperature 5 K."], "ground_state": {"method": "r²SCAN", "program": "dft", "energy_above_hull_meV_per_atom": 7, "magnetic_order": "none"}, "notes_on_the_results": {"notes": ["With an eighth of the points on the mesh for the Fermi surface, λ comes out 1% lower. The full mesh's density of states is within 3% of the converged one. The phonons' own mesh wasn't refined. At q = (0.5, 0, 0.5) in the reciprocal axes of the cell that is given, where a distortion would double the primitive cell, the phonons are merely interpolated, so an instability there could be missed."]}, "run_times": {"this_property": ["r²SCAN single point, 2 runs (5 atoms): 6 s (75 k-points) and 15 s (864 k-points) on 4 vCPUs (Intel Xeon).", "r²SCAN relaxation (5 atoms, 400 k-points, 2 steps): 13 s on 4 vCPUs (Intel Xeon).", "r²SCAN DFPT electron–phonon coupling with its ground state, Boltzmann resistivity and Eliashberg equations (5 atoms, 128 k-points, 16-point q-mesh, 3,456-point fine k- and q-mesh): 30 min on 16 vCPUs (AMD EPYC).", "Together these used 7.9 vCPU-hours."]}}